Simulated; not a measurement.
{"formula": "TiVCr", "space_group": "Imma", "property": "plasma frequency and Fermi velocity", "method": {"name": "r²SCAN", "program": "The DFT code and BoltzTraP2 26.3.1", "known_error": "In our tests on 28 metals, its plasma frequencies missed the measured ones by 13% in the median and were mostly too high, most of all in the magnets Fe and FeSn, at 1.7 and 2.6 times the measured."}, "notes": ["BoltzTraP2 interpolated the bands from 428 irreducible k-points. The sums over the Fermi surface are at 300 K, without spin–orbit coupling. The plasma frequency is Drude's, unscreened. All electrons are taken to have one mean free path λ, which isn't calculated. Correlations that make electrons heavier are left out.", "The remaining notes are on the crystal's structure and ground state.", "r²SCAN puts the magnetic metals Cr, Fe and Co too low in energy beside many of their compounds, so one that has been made can seem unstable, most of all where that element is among its competing phases."], "structure": {"cell": {"a": 4.793, "b": 5.097, "c": 6.865}, "sites": [["Ti", "4e", 0, 0.25, 0.6232], ["V", "4a", 0, 0, 0], ["Cr", "4c", 0.25, 0.25, 0.25]], "relaxed_in": "r²SCAN", "starting_structure": "a calculated one from the Alexandria database"}, "values": {"plasma_frequency_eV": 3.9, "rms_fermi_velocity_1e5_m_per_s": 2.45, "resistivity_times_mean_free_path_1e-16_ohm_m2": 8.78, "lowest_plasma_frequency_eV": 3.49, "highest_plasma_frequency_eV": 4.3, "resistivity_times_mean_free_path_along_best_axis_1e-16_ohm_m2": 7.59, "resistivity_times_mean_free_path_along_worst_axis_1e-16_ohm_m2": 10.1}, "ground_state": {"method": "r²SCAN", "program": "dft", "energy_above_hull_meV_per_atom": 77, "magnetic_order": "none"}, "notes_on_the_results": {"notes": ["The plasma frequency is 4.30 eV along a, 3.88 along b and 3.49 along c, with a root mean square of 3.90. On their own k-mesh, these sums have 1.36 states per eV and atom at the Fermi level.", "The resistivity times λ is 7.59 × 10⁻¹⁶ Ω m² along a, 9.07 along b and 10.1 along c, with a harmonic mean of 8.78."]}, "run_times": {"this_property": ["r²SCAN single point with band energies, 2 runs (6 atoms, 8×8×8 k-mesh): 14 s (bands at 171 k-points) and 23 s (bands at 320 k-points) on 4 vCPUs (AMD EPYC).", "r²SCAN single point with band energies (6 atoms, 8×8×8 k-mesh, bands at 428 k-points): 8 s on 16 vCPUs (AMD EPYC).", "BoltzTraP2, band interpolation and Boltzmann transport, 2 runs (6 atoms, 8 bands): 5 s (171 irreducible k-points) and 6 s (428 irreducible k-points) on 4 vCPUs (AMD EPYC).", "Together these used 5.3 vCPU-minutes."]}}